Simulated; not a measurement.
{"formula": "Sc", "space_group": "P6_3/mmc", "property": "sound speeds, the Debye temperature, and rough estimates of the thermal conductivity", "method": {"name": "Christoffel's equation for sound, starting from the crystal as relaxed in BEEF-vdW", "program": "VASP 6.6.1", "run_in": "BEEF-vdW", "by_quantity": ["Debye temperature, longitudinal speed of sound, transverse speed of sound: BEEF-vdW, from the elastic constants"], "in_general": "The elastic constants, from strained cells in the ground state's own method, give the speeds and the Debye temperature. Cahill's model gives the conductivity of a glass, and Slack's formula a rough one for the crystal, with no scattering calculated and the anharmonicity guessed from Poisson's ratio. In our test on 51 measured crystals, with r²SCAN's elastic constants, Slack's was typically off by a factor of 2.6, either way. The ground state's own program gives the stresses. Our own scripts fit the elastic constants to them, and apply the published formulas."}, "values": {"longitudinal_sound_speed_of_a_polycrystal_in_km/s": 5.54, "shear_sound_speed_of_a_polycrystal_in_km/s": 3.14, "Debye_mean_of_the_sound_speeds_in_km/s": 3.48, "highest_sound_speed_in_any_direction_in_km/s": 5.65, "lowest_sound_speed_in_any_direction_in_km/s": 2.87, "acoustic_impedance_of_a_polycrystal_in_MRayl": 16.8, "Debye_temperature_from_the_elastic_constants_in_K": 357, "least_lattice_thermal_conductivity_at_300_K_by_Cahill's_model_in_W/(m_K)": 0.71, "lattice_thermal_conductivity_at_300_K_by_Slack's_formula_in_W/(m_K)": null}, "structure": {"cell": {"a": 3.298, "c": 5.226}, "sites": [["Sc", "2c", "1/3", "2/3", 0.25]], "relaxed_in": "BEEF-vdW", "starting_structure": "a measured one from the Crystallography Open Database"}, "notes_on_the_results": {"notes": ["Sound, from the elastic constants by VASP's BEEF-vdW: in a polycrystal 5.54 km/s lengthwise and 3.14 in shear, from a bulk modulus of 53.2 GPa, a shear modulus of 29.9 GPa and a density of 3.03 g/cm³. Its acoustic impedance is 16.8 MRayl.", "The three waves' speeds in km/s are 5.57, 3.36 and 3.11 along a; 5.09, 3.36 and 3.36 along c. Over all directions they range from 2.87 to 5.65.", "Debye temperature: 357 K, from a mean speed of 3.48 km/s, which is over the single crystal's directions and weights the slowest waves most.", "Cahill's model gives 0.71 W/(m K) at 300 K for the conductivity that its lattice would have as a glass, which is roughly the least that it could have.", "In BEEF-vdW it is a metal, whose electrons carry and scatter heat, so Slack's estimate is left out."]}, "run_times": {"this_calculation": ["The learned potential PET-OMat, finite-difference Hessian to precondition DFT's relaxation, 5 runs (2 atoms): 1 to 9 s each on 4 vCPUs (AMD EPYC), summing to 21 s.", "VASP, BEEF-vdW relaxation in a fixed cell for the elastic constants, 5 runs (2 atoms, 10,000 k-points, spin-polarised): from 76 s (1 step) to 34 min (3 steps) on 16 vCPUs, summing to 69 min.", "Together these used 18 vCPU-hours."]}}